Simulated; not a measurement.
{"formula": "Pd3CuS", "space_group": "P2_1", "property": "relaxed structure and formation energy", "method": {"name": "r²SCAN", "program": "dft", "known_error": "On compounds other than oxides and halides in our tests, it missed measured formation enthalpies by 0.06 eV per atom and volumes by 1.6% on average. Its competing phases and elements may have used any of our builds. Put on one zero, their energies agreed within 0.13 meV per atom in nine of ten, but about one magnetic run in fifty ended in another state."}, "notes": ["A learned potential took the relaxation's first steps, and DFT finished it. No distortion of lower symmetry was looked for, except any that an order of spins or orbitals brings, so the crystal may be unstable against one.", "The hull is built from a list of measured and predicted phases of these elements, in the same method. Most of those were relaxed by a learned potential and then loosely by DFT, which in a few left the potential's cell as it was.", "In our tests the cohesive energies of 22 transition metals missed by 0.4 eV per atom on average, and a compound carries its elements' errors in proportion.", "The states at the Fermi level are averaged over about 0.1 eV.", "A label such as Pd1 counts that element's sites, in the structure's order.", "The formation energy is relative to fcc Pd (ferromagnetic in r²SCAN, unlike the real metal; the moments lower that metal by about 10 meV per Pd atom), fcc Cu and orthorhombic S₈.", "Our list of phases has no other structure of this formula, so none was compared."], "values": {"formation_energy_eV_per_atom": -0.151, "energy_above_hull_meV_per_atom": 102, "cohesive_energy_eV_per_atom": 3.98, "band_gap_eV": 0.0, "states_at_fermi_level_per_eV_per_atom": 0.51, "unenhanced_sommerfeld_coefficient_mJ_per_K2_per_mol_of_atoms": 1.21, "density_g_per_cm3": 9.22, "volume_Å3_per_atom": 14.94, "magnetic_order": "none", "dimensions_of_bonding": 3, "is_polar": true, "nearest_neighbours_Å": {"Cu–S": 2.26, "Pd–S": 2.33}, "neighbours": {"Pd1": "1 S at 2.33 Å, 3 Cu (1 at 2.63, 1 at 2.68 and 1 at 2.70 Å) and 7 Pd at 2.70 to 3.07 Å", "Pd2": "2 S at 2.33 and 2.36 Å (96° apart), 3 Cu (1 at 2.62, 1 at 2.90 and 1 at 2.93 Å) and 4 Pd at 2.70 to 3.02 Å", "Pd3": "2 S at 2.38 Å (128° apart), 3 Cu (1 at 2.62, 1 at 2.70 and 1 at 2.74 Å) and 7 Pd at 2.76 to 3.07 Å", "Cu": "1 S at 2.26 Å and 9 Pd at 2.62 to 2.93 Å", "S": "1 Cu at 2.26 Å and 5 Pd (2 at 2.33, 1 at 2.36 and 2 at 2.38 Å)"}, "shortest_distances_of_other_pairs_Å": {"Cu–Cu": 3.56}, "lowest_mixture_of_other_formulas": [{"formula": "Pd16S7", "space_group": "I-43m", "share_of_atoms": 0.511, "formation_energy_eV_per_atom": -0.315, "structure_is_from": "the Materials Project"}, {"formula": "PdCu", "space_group": "Pm-3m", "share_of_atoms": 0.4, "formation_energy_eV_per_atom": -0.124, "structure_is_from": "the Materials Project"}, {"formula": "PdS", "space_group": "P4_2/m", "share_of_atoms": 0.089, "formation_energy_eV_per_atom": -0.467, "structure_is_from": "the Materials Project"}], "energy_above_that_mixture_meV_per_atom": 102}, "structure": {"cell": {"a": 5.378, "b": 4.371, "c": 6.357, "beta": 91}, "sites": [["Pd", "2a", 0.171, 0, 0.2208], ["Pd", "2a", 0.2119, 0.4944, 0.5107], ["Pd", "2a", 0.3134, 0.5073, 0.9789], ["Cu", "2a", 0.1122, 0.9896, 0.8016], ["S", "2a", 0.482, 0.1926, 0.7121]], "relaxed_in": "r²SCAN", "before_relaxation": {"source": "a calculated one from the Alexandria database", "space_group": "P2_1", "cell": {"a": 5.421, "b": 4.412, "c": 6.436, "beta": 91.17}, "sites": [["Pd", "2a", 0.1721, 0, 0.2184], ["Pd", "2a", 0.2105, 0.4931, 0.5131], ["Pd", "2a", 0.318, 0.5061, 0.9769], ["Cu", "2a", 0.113, 0.9898, 0.8006], ["S", "2a", 0.4856, 0.1913, 0.7106]]}}, "notes_on_the_results": {"notes": ["No lower state came from starting with parallel spins."]}, "run_times": {"relaxation_and_ground_state": ["The learned potential PET-MAD, first guess at the structure, which DFT may not use (10 atoms): 13 s on 4 vCPUs (Intel Xeon).", "r²SCAN single point, 2 runs (10 atoms): 50 s (224 k-points, light settings) and 53 s (72 k-points, spin-polarised) on 4 vCPUs (Intel Xeon).", "r²SCAN single point, 3 runs (10 atoms): from 7 s (224 k-points, spin-polarised, light settings) to 11 s (576 k-points) on 16 vCPUs (AMD EPYC), summing to 27 s.", "r²SCAN relaxation (10 atoms, 240 k-points, 7 steps): 29 s on 16 vCPUs (Intel Xeon).", "r²SCAN single point with band energies (10 atoms, 288 k-points, bands at 420 k-points): 83 s on 16 vCPUs (Intel Xeon).", "Together these used 45 vCPU-minutes."]}}